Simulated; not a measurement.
{"formula": "Co8RuSe8", "space_group": "Fm-3m", "property": "Bader charges", "method": {"name": "r²SCAN, with Bader's analysis of the density", "program": "our DFT code", "known_error": "In our tests on over 100 crystals, our DFT code's and VASP's mean charges of an element differed by 0.01 e in the median, and by about 0.3 e at most, in perchlorates, where our DFT code's match a calculation with all the electrons."}, "notes": ["Sites are numbered by element in the order of the structure's list, and are given only where an element's atoms differ by 0.05 e or more.", "A Bader charge is not an oxidation state: in a salt it's usually smaller, and in an alloy it also counts how the atoms share the space.", "Our own script averages the atoms' charges, and gives any maximum of the density on a bond between two like atoms of a non-metal or metalloid to those atoms.", "Electrons between the atoms, as in an electride, count as an atom's unless the density has a maximum there.", "The remaining notes are on the crystal's structure and ground state.", "r²SCAN can give a metal moments that are too large, or that the real one lacks, and can choose the wrong order.", "r²SCAN puts the magnetic metals Cr, Fe and Co too low in energy beside many of their compounds, so this crystal's energy above the hull may be too high."], "caution": "The crystal's structure or ground state is in some doubt; see the notes after the results.", "values": {"mean_charges_e": {"Co": 0.42, "Ru": 0.38, "Se": -0.47}, "charges_of_unlike_sites_e": {"Se1": -0.51, "Se2": -0.46}, "mean_basin_volumes_Å3": {"Co": 12.0, "Ru": 15.9, "Se": 21.5}}, "structure": {"cell": {"a": 10.437}, "sites": [["Co", "32f", 0.3782, 0.3782, 0.3782], ["Ru", "4a", 0, 0, 0], ["Se", "8c", 0.25, 0.25, 0.25], ["Se", "24e", 0.2374, 0, 0]], "relaxed_in": "r²SCAN", "starting_structure": "a guess, made by putting other elements into another crystal's structure, and relaxing or resizing it with learned potentials"}, "ground_state": {"method": "r²SCAN", "program": "our DFT code", "energy_above_hull_meV_per_atom": 80, "magnetic_order": "antiferromagnetic", "kind_of_order_is_decided_in_this_method": false}, "notes_on_the_results": {"notes": ["The remaining notes are on the crystal's structure and ground state.", "The magnetic order is undecided, since the states that were compared may fill their orbitals differently."]}, "run_times": {"this_property": ["Our DFT code, r²SCAN single point with Bader charges (17 atoms, 7×7×7 k-mesh, spin-polarised): 81 s on 16 vCPUs (Intel Xeon)."]}}